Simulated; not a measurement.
{"formula": "Cu4Se3", "space_group": "Fd-3m", "property": "band gap", "method": {"name": "HSE06, without phonons or spin–orbit coupling", "program": "dft", "known_error": "In our tests HSE06 closed several narrow gaps, of up to 0.3 eV, and an optical one of 0.75 eV. A zero can also be false where the real crystal has a lower symmetry."}, "notes": ["The calculation keeps the crystal's symmetry, so it could miss a gap that needs orbitals or charges to order, or atoms to pair."], "structure": {"origin_choice": 2, "cell": {"a": 10.167}, "sites": [["Cu", "32e", 0.2584, 0.2584, 0.2584], ["Se", "8a", 0.125, 0.125, 0.125], ["Se", "16d", 0.5, 0.5, 0.5]], "relaxed_in": "r²SCAN", "starting_structure": "a calculated one from the Alexandria database"}, "values": {"band_gap_eV": 0.0}, "ground_state": {"method": "r²SCAN", "program": "dft", "energy_above_hull_meV_per_atom": 84, "band_gap_eV": 0.0, "magnetic_order": "none"}, "run_times": {"this_property": ["HSE06 single point with band energies (14 atoms, 4×4×4 k-mesh, bands at 1 k-point): 93 s on 16 vCPUs (Intel Xeon).", "HSE06 single point (14 atoms, 4×4×4 k-mesh): 52 s on 16 vCPUs (Intel Xeon).", "Together these used 39 vCPU-minutes."]}}